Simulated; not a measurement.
{"material": "Pb(111) on TaN(10−10) (tungsten carbide structure)", "family": "metal films on conducting carbides and nitrides", "design": {"metal": "Pb(111)", "substrate": "theta-TaN(10-10)"}, "interface": "Pb(111) on TaN(10−10) (tungsten carbide structure)", "metal_structure": "fcc", "model": "A clean film on a clean face, at 0 K. It is strained to a common cell with at least six of its atoms to a layer, and never to a smaller one or a multiple of that, even where the two lattices match, so it usually meets the face at many different sites. The work of adhesion is the work to part them, or twice the metal's surface energy if that is less. The contact angle follows from it by the Young–Dupré equation.", "method": "r²SCAN+rVV10 with PAW at 450 eV, in the DFT code. The learned potential PET-MAD searched for the face's reconstruction and the film's placing, and DFT relaxed the lowest that it found, with the ceramic's lower half held and the film's outer layers rigid. There is no dipole correction. Each material's crystal and surface energy, and an insulator's band edges, were calculated once beforehand, and aren't among this design's timed runs.", "check_against_measurements": {"summary": "The work of adhesion was compared with published wetting, mostly read at second hand (Samsonov 1980, Xiao 1996, Nicholas 1998, Frage 2002, and others). Nearly all is of liquid drops, whose works were divided by 0.78, the median ratio of the liquids' measured tensions to the calculated surface energies. Only six pairs on these crystals were scored, too few for a verdict. Changes between Ag, Cu, Co and Ni on TiN were 0.89 J/m² off, against 1.68 for predicting none. The one change of substrate was 2.7 J/m² off, against a single doubtful angle for Co on ZrN, so the least change is supported only for a change of metal. On TiN and TiC, Ag, Cu, Co and Sn came out 0.5 to 1.2 J/m² too high. Pairs that reacted in the laboratory or were disputed were left out, though some are allowed here, such as Co on TiC. The angle was not scored, and the height is unchecked. Those six are all on the rock salt structure. Two that were found later, Cu on Mo₂C and Ag on Ti₂SnC, were missed by 0.1 and 0.2 J/m². The second was calculated to wet fully, so its value is just twice silver's surface energy. The other structures are unchecked, as are films of Sb, Bi and compounds.", "properties": {"work of adhesion": {"bar": "missed, with an error in a change of 1.30 J/m² where at most 0.45 was allowed, on 4 independent changes where 8 were needed", "least_change_taken_as_resolved": "1.5 J/m²"}}}, "work_of_adhesion_J_per_m2": 0.91, "work_to_part_J_per_m2": 0.91, "work_to_part_before_sides_relax_J_per_m2": 1.12, "work_to_part_by_PET_MAD_J_per_m2": 0.47, "given_back_as_sides_relax_J_per_m2": {"film": 0.14, "ceramic": 0.07}, "contact_angle_degrees": 16, "metal_surface_energy_J_per_m2": 0.47, "ceramic_surface_energy_mean_of_both_faces_J_per_m2": 2.44, "first_layer_above_highest_ceramic_atom_angstrom": 2.58, "first_layer_to_nearest_ceramic_atom": {"Pb–Ta": {"least_angstrom": 3.61, "mean_angstrom": 3.68, "film_atoms": 8, "film_atoms_near_the_least": 8, "near_means_within_angstrom": 0.35}, "Pb–N": {"least_angstrom": 2.51, "mean_angstrom": 2.7, "film_atoms": 8, "film_atoms_near_the_least": 6, "near_means_within_angstrom": 0.35}}, "in_the_top_angstrom_of_a_cell_of_the_bare_face": "1 N and 1 Ta", "area_angstrom2": 84.4, "film_principal_strains": [0.0277, -0.0342], "angle_as_laid_between_film_shortest_in_plane_bond_and_face_shortest_repeat_degrees": 0.0, "k_mesh": [4, 2, 1], "crystals": ["TaN is indexed in P-6m2, with a = 2.930 Å, c = 2.880 Å, as DFT relaxed it. It started from the Crystallography Open Database's entry 1538016, which PET-MAD relaxed first."], "structure_relaxed_by_PET_MAD": {"cell_angstrom": [[-5.86, 0.0, 0.0], [0.0, -14.4, 0.0], [0.0, 0.0, 30.99]], "elements": ["Ta", "Ta", "Ta", "Ta", "Ta", "Ta", "Ta", "Ta", "Ta", "Ta", "N", "N", "N", "N", "N", "N", "N", "N", "N", "N", "Ta", "Ta", "Ta", "Ta", "Ta", "Ta", "Ta", "Ta", "Ta", "Ta", "N", "N", "N", "N", "N", "N", "N", "N", "N", "N", "Ta", "Ta", "Ta", "Ta", "Ta", "Ta", "Ta", "Ta", "Ta", "Ta", "N", "N", "N", "N", "N", "N", "N", "N", "N", "N", "Ta", "Ta", "Ta", "Ta", "Ta", "Ta", "Ta", "Ta", "Ta", "Ta", "N", "N", "N", "N", "N", "N", "N", "N", "N", "N", "Pb", "Pb", "Pb", "Pb", "Pb", "Pb", "Pb", "Pb", "Pb", "Pb", "Pb", "Pb", "Pb", "Pb", "Pb", "Pb", "Pb", "Pb", "Pb", "Pb", "Pb", "Pb", "Pb", "Pb", "Pb", "Pb", "Pb", "Pb", "Pb", "Pb", "Pb", "Pb"], "positions_angstrom": [[-1.488, -12.977, 5.958], [-4.418, -12.977, 5.958], [-1.488, -10.097, 5.958], [-4.418, -10.097, 5.958], [-1.488, -7.217, 5.958], [-4.418, -7.217, 5.958], [-1.488, -4.337, 5.958], [-4.418, -4.337, 5.958], [-1.488, -1.457, 5.958], [-4.418, -1.457, 5.958], [-0.025, -11.538, 5.5], [-2.955, -11.538, 5.5], [-0.025, -8.658, 5.5], [-2.955, -8.658, 5.5], [-0.025, -5.778, 5.5], [-2.955, -5.778, 5.5], [-0.025, -2.898, 5.5], [-2.955, -2.898, 5.5], [-0.025, -0.018, 5.5], [-2.955, -0.018, 5.5], [-5.859, -11.521, 8.303], [-2.93, -11.521, 8.303], [-5.859, -8.641, 8.303], [-2.93, -8.641, 8.303], [-5.859, -5.761, 8.303], [-2.93, -5.761, 8.303], [-5.859, -2.881, 8.303], [-2.93, -2.881, 8.303], [-5.859, -0.001, 8.303], [-2.93, -0.001, 8.303], [-1.465, -10.08, 9.175], [-4.395, -10.08, 9.175], [-1.465, -7.2, 9.175], [-4.395, -7.2, 9.175], [-1.465, -4.32, 9.175], [-4.395, -4.32, 9.175], [-1.465, -1.44, 9.175], [-4.395, -1.44, 9.175], [-1.465, -12.96, 9.175], [-4.395, -12.96, 9.175], [-1.463, -11.52, 10.861], [-4.393, -11.52, 10.861], [-1.463, -8.64, 10.858], [-4.393, -8.64, 10.858], [-1.463, -5.76, 10.86], [-4.393, -5.76, 10.86], [-1.463, -2.88, 10.859], [-4.393, -2.88, 10.859], [-1.463, 0.0, 10.859], [-4.393, 0.0, 10.859], [-5.858, -10.082, 11.694], [-2.927, -10.082, 11.694], [-5.858, -7.201, 11.692], [-2.927, -7.201, 11.692], [-5.857, -4.322, 11.695], [-2.927, -4.321, 11.695], [-5.856, -1.442, 11.691], [-2.928, -1.442, 11.692], [-5.857, -12.961, 11.695], [-2.928, -12.961, 11.695], [-5.856, -11.519, 13.446], [-2.929, -11.52, 13.446], [-5.848, -8.639, 13.441], [-2.938, -8.639, 13.44], [-5.852, -5.761, 13.444], [-2.933, -5.76, 13.443], [-5.866, -2.879, 13.442], [-2.92, -2.879, 13.443], [-5.867, -0.0, 13.441], [-2.919, -0.001, 13.442], [-1.462, -10.083, 14.106], [-4.393, -10.074, 14.112], [-1.462, -7.2, 14.102], [-4.393, -7.205, 14.106], [-1.462, -4.316, 14.113], [-4.392, -4.326, 14.111], [-1.463, -1.44, 14.102], [-4.392, -1.442, 14.1], [-1.462, -12.968, 14.115], [-4.392, -12.958, 14.109], [-10.337, -15.917, 16.597], [-7.389, -14.064, 16.592], [-10.324, -19.459, 16.601], [-7.39, -17.8, 16.595], [-10.326, -23.162, 16.583], [-7.414, -21.361, 16.596], [-10.326, -26.79, 16.604], [-7.407, -24.882, 16.606], [-6.784, -15.931, 19.658], [-9.703, -14.13, 19.716], [-6.778, -19.524, 19.696], [-9.705, -17.744, 19.707], [-6.771, -23.136, 19.718], [-9.713, -21.347, 19.66], [-6.78, -26.75, 19.684], [-9.713, -24.92, 19.671], [-8.918, -15.917, 22.63], [-5.988, -14.117, 22.63], [-8.918, -19.517, 22.63], [-5.988, -17.717, 22.63], [-8.918, -23.117, 22.63], [-5.988, -21.317, 22.63], [-8.918, -26.717, 22.63], [-5.988, -24.917, 22.63], [-10.871, -15.917, 25.49], [-7.941, -14.117, 25.49], [-10.871, -19.517, 25.49], [-7.941, -17.717, 25.49], [-10.871, -23.117, 25.49], [-7.941, -21.317, 25.49], [-10.871, -26.717, 25.49], [-7.941, -24.917, 25.49]]}, "structure_relaxed_by_DFT": {"cell_angstrom": [[-5.86, 0.0, 0.0], [0.0, -14.4, 0.0], [0.0, 0.0, 30.99]], "elements": ["Ta", "Ta", "Ta", "Ta", "Ta", "Ta", "Ta", "Ta", "Ta", "Ta", "N", "N", "N", "N", "N", "N", "N", "N", "N", "N", "Ta", "Ta", "Ta", "Ta", "Ta", "Ta", "Ta", "Ta", "Ta", "Ta", "N", "N", "N", "N", "N", "N", "N", "N", "N", "N", "Ta", "Ta", "Ta", "Ta", "Ta", "Ta", "Ta", "Ta", "Ta", "Ta", "N", "N", "N", "N", "N", "N", "N", "N", "N", "N", "Ta", "Ta", "Ta", "Ta", "Ta", "Ta", "Ta", "Ta", "Ta", "Ta", "N", "N", "N", "N", "N", "N", "N", "N", "N", "N", "Pb", "Pb", "Pb", "Pb", "Pb", "Pb", "Pb", "Pb", "Pb", "Pb", "Pb", "Pb", "Pb", "Pb", "Pb", "Pb", "Pb", "Pb", "Pb", "Pb", "Pb", "Pb", "Pb", "Pb", "Pb", "Pb", "Pb", "Pb", "Pb", "Pb", "Pb", "Pb"], "positions_angstrom": [[-1.488, -12.977, 5.958], [-4.418, -12.977, 5.958], [-1.488, -10.097, 5.958], [-4.418, -10.097, 5.958], [-1.488, -7.217, 5.958], [-4.418, -7.217, 5.958], [-1.488, -4.337, 5.958], [-4.418, -4.337, 5.958], [-1.488, -1.457, 5.958], [-4.418, -1.457, 5.958], [-0.025, -11.538, 5.5], [-2.955, -11.538, 5.5], [-0.025, -8.658, 5.5], [-2.955, -8.658, 5.5], [-0.025, -5.778, 5.5], [-2.955, -5.778, 5.5], [-0.025, -2.898, 5.5], [-2.955, -2.898, 5.5], [-0.025, -0.018, 5.5], [-2.955, -0.018, 5.5], [-5.859, -11.521, 8.303], [-2.93, -11.521, 8.303], [-5.859, -8.641, 8.303], [-2.93, -8.641, 8.303], [-5.859, -5.761, 8.303], [-2.93, -5.761, 8.303], [-5.859, -2.881, 8.303], [-2.93, -2.881, 8.303], [-5.859, -0.001, 8.303], [-2.93, -0.001, 8.303], [-1.465, -10.08, 9.175], [-4.395, -10.08, 9.175], [-1.465, -7.2, 9.175], [-4.395, -7.2, 9.175], [-1.465, -4.32, 9.175], [-4.395, -4.32, 9.175], [-1.465, -1.44, 9.175], [-4.395, -1.44, 9.175], [-1.465, -12.96, 9.175], [-4.395, -12.96, 9.175], [-1.463, -11.521, 10.857], [-4.393, -11.52, 10.857], [-1.463, -8.64, 10.861], [-4.393, -8.64, 10.858], [-1.463, -5.76, 10.859], [-4.393, -5.761, 10.858], [-1.463, -2.88, 10.858], [-4.393, -2.881, 10.86], [-1.463, -0.001, 10.858], [-4.393, -0.0, 10.86], [-5.861, -10.08, 11.704], [-2.925, -10.08, 11.705], [-5.861, -7.201, 11.707], [-2.925, -7.201, 11.707], [-5.857, -4.32, 11.707], [-2.929, -4.32, 11.707], [-5.854, -1.44, 11.707], [-2.932, -1.44, 11.707], [-5.856, -12.961, 11.706], [-2.93, -12.961, 11.706], [-5.857, -11.522, 13.416], [-2.93, -11.521, 13.416], [-5.846, -8.643, 13.424], [-2.942, -8.643, 13.425], [-5.854, -5.763, 13.42], [-2.932, -5.763, 13.419], [-5.866, -2.881, 13.42], [-2.92, -2.881, 13.42], [-5.87, -0.001, 13.423], [-2.917, -0.001, 13.423], [-1.462, -10.092, 14.096], [-4.392, -10.076, 14.058], [-1.462, -7.197, 14.103], [-4.392, -7.205, 14.059], [-1.462, -4.303, 14.082], [-4.391, -4.34, 14.089], [-1.462, -1.441, 14.058], [-4.392, -1.443, 14.104], [-1.462, -12.976, 14.07], [-4.392, -12.948, 14.093], [-10.258, -15.908, 16.612], [-7.332, -14.092, 16.804], [-10.256, -19.429, 16.643], [-7.326, -17.811, 16.707], [-10.272, -23.124, 16.864], [-7.334, -21.382, 16.607], [-10.26, -26.814, 16.601], [-7.338, -24.854, 16.595], [-6.772, -15.918, 19.639], [-9.679, -14.125, 19.717], [-6.76, -19.502, 19.694], [-9.683, -17.733, 19.709], [-6.745, -23.123, 19.716], [-9.701, -21.348, 19.655], [-6.766, -26.764, 19.671], [-9.7, -24.892, 19.67], [-8.954, -15.929, 22.496], [-6.024, -14.129, 22.496], [-8.954, -19.529, 22.496], [-6.024, -17.729, 22.496], [-8.954, -23.129, 22.496], [-6.024, -21.329, 22.496], [-8.954, -26.729, 22.496], [-6.024, -24.929, 22.496], [-10.907, -15.929, 25.356], [-7.977, -14.129, 25.356], [-10.907, -19.529, 25.356], [-7.977, -17.729, 25.356], [-10.907, -23.129, 25.356], [-7.977, -21.329, 25.356], [-10.907, -26.729, 25.356], [-7.977, -24.929, 25.356]]}, "run_times": ["search of a film's placings with PET-MAD (112 atoms): 84 s on 16 vCPUs (AMD EPYC).", "r²SCAN+rVV10 relaxation of a slab, 5 runs (32 to 112 atoms): 29 to 296 s each on 16 vCPUs (AMD EPYC, Intel Xeon)."]}